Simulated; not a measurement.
{"formula": "Sr2Hf3O8", "space_group": "C2/m", "property": "electronic permittivity and Born charges", "method": {"name": "HSE06 perturbation theory, with the ions held, on the structure from r²SCAN", "program": "dft", "known_error": "In our tests of HSE06 on 19 crystals without moments, the electronic permittivity was typically 2% from the measured one, and at worst 35% too low."}, "notes": ["Those differ slightly, which adds to the error of any difference between the runs, and can by itself fail a check.", "The indices and the reflectance, at normal incidence, hold well below the gap and above the vibrations, and the polarisability is by Clausius and Mossotti's relation. A single permittivity is a mean over directions, and the single index and the reflectance follow from the mean electronic permittivity. The principal indices are listed lowest first, and the birefringence is their spread.", "Tensors have x along a and y in the plane of a and b, and a Born tensor is that of the atom at its site's listed position, with a row for each direction of the field. An element's sites are numbered in the structure's order.", "The structure's stability wasn't tested in HSE06.", "The values leave out spin–orbit coupling.", "The remaining notes are on the crystal's structure and ground state.", "The gap in r²SCAN is typically 20 to 30% too narrow, by our tests."], "caution": "Some of these results are doubtful; see the notes after them.", "values": {"electronic_permittivity": 3.36, "refractive_index": 1.83, "principal_refractive_indices": [1.741, 1.868, 1.889], "birefringence": 0.148, "reflectance_below_the_gap": 0.087, "electronic_polarisability_Å3_per_formula_unit": 20.7, "electronic_permittivity_tensor": [[3.06, 0, -0.12], [0, 3.57, 0], [-0.12, 0, 3.45]], "born_charges_e": [{"site": "Sr", "mean": 2.55, "tensor": [[3.01, 0, 0.26], [0, 2.26, 0], [0.34, 0, 2.38]]}, {"site": "Hf1", "mean": 4.75, "tensor": [[4.16, 0, -1.54], [0, 4.48, 0], [-1.89, 0, 5.59]]}, {"site": "Hf2", "mean": 4.51, "tensor": [[2.9, 0, -0.16], [0, 5.88, 0], [-0.1, 0, 4.75]]}, {"site": "O1", "mean": -2.42, "tensor": [[-1.74, 0, 0.12], [0, -2.63, 0], [0.14, 0, -2.89]]}, {"site": "O2", "mean": -2.3, "tensor": [[-2.18, 0, 0.43], [0, -3.34, 0], [0.43, 0, -1.36]]}, {"site": "O3", "mean": -2.36, "tensor": [[-2.04, -0.54, 0.06], [-0.59, -2.21, 0.33], [0.06, 0.35, -2.84]]}]}, "structure": {"cell": {"a": 11.859, "b": 6.515, "c": 5.451, "beta": 110.71}, "sites": [["Sr", "4i", 0.2798, 0, 0.8409], ["Hf", "2a", 0, 0, 0], ["Hf", "4h", 0, 0.2629, 0.5], ["O", "4i", 0.0961, 0, 0.4071], ["O", "4i", 0.3969, 0, 0.5445], ["O", "8j", 0.1027, 0.2169, 0.8912]], "relaxed_in": "r²SCAN", "starting_structure": "a calculated one from the Alexandria database"}, "ground_state": {"method": "r²SCAN", "program": "dft", "energy_above_hull_meV_per_atom": 69, "magnetic_order": "none"}, "notes_on_the_results": {"notes": ["The field's k-mesh was a little too coarse. So HSE06's response is corrected by two thirds of the change that r²SCAN shows from that mesh to a converged one, since HSE06's electronic permittivity changed by about that share in our tests. Uncorrected, the mean electronic permittivity is 3.34."]}, "run_times": {"this_property": ["HSE06 single point (13 atoms, 16 k-points): 13 s on 16 vCPUs (AMD EPYC).", "HSE06 DFPT permittivity and Born charges with their ground state (13 atoms, 16 k-points): 6.3 min on 16 vCPUs (AMD EPYC).", "r²SCAN DFPT permittivity and Born charges with their ground state (13 atoms, 16 k-points): 61 s on 4 vCPUs (AMD EPYC).", "r²SCAN DFPT permittivity and Born charges with their ground state (13 atoms, 48 k-points, further k-points of its own for the field's response): 15 s on 16 vCPUs (AMD EPYC).", "Together these used 1.9 vCPU-hours."]}}